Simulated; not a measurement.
{"formula": "Mg3Zn11", "space_group": "Immm", "property": "optical response and colour of a metal", "method": {"name": "r²SCAN", "program": "dft", "known_error": "In our tests on 21 metals, its reflectance near 633 nm missed the measured one by 4 percentage points in the median, but by 19 to 28 in copper, TiN and AuAl₂, and in an earlier test by 38 in VN."}, "notes": ["The spectrum is that of independent particles, without local fields or spin–orbit coupling. The free electrons' damping isn't calculated, but taken as 0.1 eV. The transitions between bands are smeared by 0.1 eV, and their lifetimes, which would smooth peaks and dips, are left out.", "A reflectance is a flat surface's at normal incidence, and the colour is that of its mirror reflection in daylight. They and ε are means over polarisations. The film is free-standing and has that mean ε, and the sunlight is AM1.5G. The sphere is far smaller than the wavelength, and a value for a range is a mean over photon energy. The dip is the lowest clear local minimum from 390 to 750 nm, and its place is only rough.", "The lowest plasmon is taken as the first energy at which ε₁ rises through zero with an ε₂ under 2, or under 5 if that zero is sharp. The strongest peak of energy loss can lie far higher. Over 8 eV ε₁ often grazes zero, so the plasmon can be many eV wide, and another zero could have counted. Its energy hasn't been tested against measurement."], "structure": {"cell": {"a": 4.209, "b": 9.617, "c": 11.004}, "sites": [["Mg", "2a", 0, 0, 0], ["Mg", "4i", 0, 0, 0.2771], ["Zn", "2d", 0.5, 0, 0.5], ["Zn", "4h", 0, 0.149, 0.5], ["Zn", "8l", 0, 0.2777, 0.1445], ["Zn", "8l", 0, 0.3699, 0.3698]], "relaxed_in": "r²SCAN", "starting_structure": "a calculated one from the Alexandria database"}, "values": {"unscreened_plasma_energy_of_free_electrons_eV": 7.69, "least_unscreened_plasma_energy_over_polarisations_eV": 7.43, "polarisation_of_plasmon_and_onset": "none, as they are those of the mean ε", "lowest_plasmon_eV": 11.98, "interband_onset_eV": null, "reflectance_percent": {"450 nm": 81, "550 nm": 78, "633 nm": 74, "650 nm": 74}, "permittivity_at_633_nm": {"ε1": -21, "ε2": 27}, "dip_in_reflectance": {"wavelength_nm": 660, "reflectance_percent": 74}, "interband_ε2": {"0.5 eV": 113, "0.75 eV": 72, "1 eV": 54, "1.25 eV": 38, "1.5 eV": 31, "2 eV": 27, "3 eV": 9.8, "5 eV": 1.8}, "plasmonic_quality_−ε1/ε2_at_633_nm": 0.76, "colour_CIELAB": {"L*": 91, "a*": -2, "b*": -2, "C*": 3}, "sunlight_absorbed_by_an_opaque_piece_percent": 18, "daylight_through_a_10_nm_film_percent": 12, "width_of_hyperbolic_range_eV": 0.0, "absorption_of_a_small_sphere_in_water_um2_per_um3": {"400 to 700 nm": 6.8, "700 to 1350 nm": 2.1}, "mean_interband_ε2_from_800_to_2500_nm": 57}, "ground_state": {"method": "r²SCAN", "program": "dft", "energy_above_hull_meV_per_atom": 60, "magnetic_order": "none"}, "notes_on_the_results": {"notes": ["The free electrons' plasma energy is 7.69 eV (7.9 along a, 7.7 along b and 7.4 along c). With the transitions between bands, the lowest plasmon lies at 11.98 eV, where the mean ε₁ rises through zero and ε₂, with the free electrons' part, is 0.59.", "The mean ε₂ of the transitions between bands is already over 1 at 0.3 eV, the lowest energy that is looked at, so no onset is given. A clear window, in which it stays under 1 just above the plasmon, is looked for only where the plasmon lies under 5 eV.", "At 633 nm, by axis, ε is −2.4 + 30i along a, −26 + 31i along b and −33 + 19i along c. Depending on the polarisation, it reflects 61% along a, 77% along b and 85% along c, a contrast of 24 points.", "The absorption of a small sphere of it in water has no strong, clear peak between 0.5 and 5 eV, but rises to 95 μm² per μm³ by 5 eV. The sphere's plasmon needs ε₁ near −3.5 and a small ε₂."]}, "run_times": {"this_property": ["r²SCAN single point with independent-particle optics (14 atoms, 320 k-points, 80-point k-mesh for the optics, 151 bands, k·p interpolation between the k-points): 1.8 min on 4 vCPUs (AMD EPYC)."]}}